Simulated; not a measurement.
{"formula": "Y3HfRh4", "space_group": "P4/mmm", "property": "surface energy and work function", "of": {"face": "(0 0 1)", "terminations": ["Y, with Rh at 1.72 Å beneath it as cut", "Rh, with Hf at 1.50 Å beneath it as cut"]}, "method": {"name": "r²SCAN on a slab", "program": "dft", "known_error": "In our r²SCAN tests, work functions were 0.2 eV too low on average and up to 0.7 (37 faces of 16 crystals), and five elements' mean surface energies within 21% of measurement; compounds' are untested."}, "notes": ["The surface stress is rough: in our test on one face of a metal, it went from 0.8 to 1.9 N/m with the mesh and the thickness.", "The cut breaks 35.9 Y–Rh (3.04 Å) and 9.0 Y–Hf (3.41 Å) bonds per nm², for the two new faces together.", "The slab's two sides differ, so its energy and stress are their means, and any pair of numbers is in the order of the terminations.", "The slab is bare and stoichiometric. A learned potential (PET-OMat) chose its cut and starting positions, from which r²SCAN relaxed it, with its middle held. A reconstruction may have been missed, and no other thickness was tried.", "The values leave out spin–orbit coupling."], "values": {"mean_surface_energy_J_per_m2": 1.79, "work_function_eV": [3.79, 4.17], "mean_tensile_surface_stress_averaged_over_directions_N_per_m": 0.2, "outer_atoms_move_out_from_slab_middle_A": [{"Y": -0.04}, {"Rh": -0.23}]}, "structure": {"cell": {"a": 3.339, "c": 13.823}, "sites": [["Y", "1a", 0, 0, 0], ["Y", "2g", 0, 0, 0.2532], ["Hf", "1b", 0, 0, 0.5], ["Rh", "2h", 0.5, 0.5, 0.1285], ["Rh", "2h", 0.5, 0.5, 0.3915]], "relaxed_in": "r²SCAN", "starting_structure": "a calculated one from the Alexandria database", "slab": {"atoms": 8, "thickness_A": 13.8, "surface_cell": {"a": 3.34, "b": 3.34, "gamma": 90.0}}}, "ground_state": {"method": "r²SCAN", "program": "dft", "energy_above_hull_meV_per_atom": 6, "magnetic_order": "none"}, "notes_on_the_results": {"notes": ["Another cut of this face gives 1.68 J/m², as the mean of its two sides.", "Another cut of this face gives 1.69 J/m²."]}, "run_times": {"this_property": ["The learned potential PET-OMat, first guess at the structure, which DFT may not use (8 atoms): 9 s on 4 vCPUs (AMD EPYC).", "The learned potential PET-OMat, screening and relaxations of candidate slabs, 3 runs (at most 112 atoms): from 22 s (1 face) to 3.8 min (15 faces) on 16 vCPUs (AMD EPYC), summing to 4.7 min.", "r²SCAN relaxation in a fixed cell, 5 runs (cell with vacuum): from 11 s (16 atoms, 64 k-points, 4 steps) to 34 s (32 atoms, 33 k-points, 4 steps) on 16 vCPUs (AMD EPYC), summing to 1.7 min.", "r²SCAN relaxation in a fixed cell (8 atoms, 121 k-points, cell with vacuum, 5 steps): 51 s on 4 vCPUs (Intel Xeon).", "r²SCAN single point, 6 runs: from 12 s (16 atoms, 144 k-points, cell with vacuum) to 87 s (40 atoms, 48 k-points, cell with vacuum) on 16 vCPUs, summing to 3.7 min.", "r²SCAN single point, 4 runs (8 atoms): from 58 s (1,445 k-points) to 3.1 min (1,344 k-points) on 4 vCPUs (Intel Xeon), summing to 7.1 min.", "Together these used 3.2 vCPU-hours.", "These runs were for 6 cuts of its faces together."]}}